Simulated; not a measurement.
{"formula": "IrGe", "space_group": "Pnma", "property": "core-level shift in X-ray photoemission", "of": {"line": "Ir 4f", "reference": "iridium, in space group 225"}, "method": {"name": "r²SCAN without spin–orbit coupling, with a core electron lifted to the Fermi level on one atom in a supercell of 32 atoms, and the valence electrons relaxed (ΔSCF). Our own script subtracts the reference crystal's result", "program": "VASP 6.6.1", "known_error": "In our tests on 43 lines of metals it missed the measured shifts by 0.3 eV on average, and Pd's and Pt's in intermetallics were about 0.6 too high."}, "notes": ["A positive shift is a higher binding energy than the reference's. The initial-state part is from the level's depth in the ground state, and the screening part is positive where the hole is screened less well than in the reference. Satellites, vibrations and surfaces are left out.", "The level's depth is from the crystal's own cell, and the screening part from two runs of the supercell with the same settings, with the hole and without. There the hole's atom is a species of its own, and the others may have softer PAW files.", "The reference was calculated at its measured structure."], "caution": "The crystal's structure or ground state is in some doubt; see the notes after the results.", "structure": {"cell": {"a": 5.569, "b": 3.577, "c": 6.278}, "sites": [["Ir", "4c", 0.0013, 0.25, 0.2094], ["Ge", "4c", 0.1935, 0.25, 0.5785]], "relaxed_in": "r²SCAN", "starting_structure": "a measured one from the Crystallography Open Database"}, "values": {"binding_energy_from_the_fermi_level_eV": 59.85, "binding_energy_shift_eV": -0.95, "initial_state_part_eV": -1.2, "screening_part_eV": 0.25, "counted_from": "the Fermi level", "reference_counted_from": "the Fermi level"}, "ground_state": {"method": "r²SCAN", "program": "our DFT code", "energy_above_hull_meV_per_atom": 0, "magnetic_order": "none"}, "notes_on_the_results": {"notes": ["The remaining notes are on the crystal's structure and ground state.", "Learned potentials relaxed some other structures of this formula and put them higher, and DFT didn't calculate them, so one may still be lower."]}, "run_times": {"this_property": ["VASP, r²SCAN ground state with its core levels, 2 runs: 13 s (1 atom, 24×24×24 k-mesh) and 1.8 min (8 atoms, 672 k-points) on 16 vCPUs (AMD EPYC).", "VASP, r²SCAN ΔSCF core-level binding energy from a ground state and a core-hole run, 2 runs (4×4×4 k-mesh): 4.0 min (27 atoms) and 5.3 min (32 atoms) on 16 vCPUs.", "Together these used 3.0 vCPU-hours.", "Its runs, timed or not, include those on its reference."]}}